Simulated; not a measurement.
{"formula": "C16H10AgClN4O6", "space_group": "P-1", "property": "electric field gradients and quadrupole couplings", "method": {"name": "r²SCAN+rVV10", "program": "dft", "known_error": "In our tests on 74 crystals, 83 quadrupole couplings of various elements lay typically 10% from the measured ones, and within 25% four times in five, though small ones can be far off."}, "notes": ["The gradients are for atoms at rest. Vzz is the tensor's principal value of largest size. A coupling is the size of eQVzz/h, for the isotope's tabulated quadrupole moment Q (Stone, IAEA, INDC(NDS)-0833, 2021). A site's number counts its element's sites in the structure's order.", "Our tests had no ²H, and no ¹⁴N in a molecule. Where water or a CH₃, NH₃ or NH₄ group turns, a measured coupling is an average, and can be far smaller.", "The remaining notes are on the crystal's structure and ground state.", "r²SCAN+rVV10 puts Cu's and Ag's filled d levels too high, so such a compound's gap is typically 0.6 to 1.1 eV too narrow, and can close."], "caution": "Some of these results are doubtful; see the notes after them.", "values": {"sites": {"Ag": {"Vzz_1e21_V_per_m2": 10.8, "asymmetry": 0.22}, "C1": {"Vzz_1e21_V_per_m2": 3.35, "asymmetry": 0.32}, "C2": {"Vzz_1e21_V_per_m2": -2.12, "asymmetry": 0.93}, "C3": {"Vzz_1e21_V_per_m2": 3.25, "asymmetry": 0.21}, "C4": {"Vzz_1e21_V_per_m2": -2.21, "asymmetry": 0.49}, "C5": {"Vzz_1e21_V_per_m2": 3.06, "asymmetry": 0.23}, "C6": {"Vzz_1e21_V_per_m2": -3.23, "asymmetry": 0.52}, "C7": {"Vzz_1e21_V_per_m2": 3.26, "asymmetry": 0.24}, "C8": {"Vzz_1e21_V_per_m2": -3.58, "asymmetry": 0.01}, "C9": {"Vzz_1e21_V_per_m2": -3.34, "asymmetry": 0.4}, "C10": {"Vzz_1e21_V_per_m2": -3.85, "asymmetry": 0.06}, "C11": {"Vzz_1e21_V_per_m2": -2.2, "asymmetry": 0.93}, "C12": {"Vzz_1e21_V_per_m2": -2.2, "asymmetry": 0.18}, "C13": {"Vzz_1e21_V_per_m2": 3.17, "asymmetry": 0.23}, "C14": {"Vzz_1e21_V_per_m2": 3.44, "asymmetry": 0.37}, "C15": {"Vzz_1e21_V_per_m2": 3.08, "asymmetry": 0.19}, "C16": {"Vzz_1e21_V_per_m2": 3.48, "asymmetry": 0.34}, "O1": {"Vzz_1e21_V_per_m2": 13.2, "asymmetry": 0.09, "isotope": "17O", "quadrupole_coupling_size_MHz": 8.19, "highest_NQR_line_MHz": 2.45}, "O2": {"Vzz_1e21_V_per_m2": -13.4, "asymmetry": 0.84, "isotope": "17O", "quadrupole_coupling_size_MHz": 8.31, "highest_NQR_line_MHz": 2.26}, "O3": {"Vzz_1e21_V_per_m2": 19.5, "asymmetry": 0.02, "isotope": "17O", "quadrupole_coupling_size_MHz": 12.1, "highest_NQR_line_MHz": 3.62}, "O4": {"Vzz_1e21_V_per_m2": 19.4, "asymmetry": 0.02, "isotope": "17O", "quadrupole_coupling_size_MHz": 12.0, "highest_NQR_line_MHz": 3.6}, "O5": {"Vzz_1e21_V_per_m2": 19.8, "asymmetry": 0.05, "isotope": "17O", "quadrupole_coupling_size_MHz": 12.2, "highest_NQR_line_MHz": 3.67}, "O6": {"Vzz_1e21_V_per_m2": 19.6, "asymmetry": 0.04, "isotope": "17O", "quadrupole_coupling_size_MHz": 12.2, "highest_NQR_line_MHz": 3.65}, "N1": {"Vzz_1e21_V_per_m2": -7.37, "asymmetry": 0.87, "isotope": "14N", "quadrupole_coupling_size_MHz": 3.64, "highest_NQR_line_MHz": 3.52}, "N2": {"Vzz_1e21_V_per_m2": -7.05, "asymmetry": 0.9, "isotope": "14N", "quadrupole_coupling_size_MHz": 3.48, "highest_NQR_line_MHz": 3.4}, "N3": {"Vzz_1e21_V_per_m2": -8.17, "asymmetry": 0.03, "isotope": "14N", "quadrupole_coupling_size_MHz": 4.04, "highest_NQR_line_MHz": 3.06}, "N4": {"Vzz_1e21_V_per_m2": -5.84, "asymmetry": 0.16, "isotope": "14N", "quadrupole_coupling_size_MHz": 2.89, "highest_NQR_line_MHz": 2.28}, "H1": {"Vzz_1e21_V_per_m2": 2.74, "asymmetry": 0.05, "isotope": "2H", "quadrupole_coupling_size_MHz": 0.189, "highest_NQR_line_MHz": 0.144}, "H2": {"Vzz_1e21_V_per_m2": 2.82, "asymmetry": 0.07, "isotope": "2H", "quadrupole_coupling_size_MHz": 0.195, "highest_NQR_line_MHz": 0.149}, "H3": {"Vzz_1e21_V_per_m2": 2.82, "asymmetry": 0.06, "isotope": "2H", "quadrupole_coupling_size_MHz": 0.195, "highest_NQR_line_MHz": 0.149}, "H4": {"Vzz_1e21_V_per_m2": 2.81, "asymmetry": 0.06, "isotope": "2H", "quadrupole_coupling_size_MHz": 0.194, "highest_NQR_line_MHz": 0.149}, "H5": {"Vzz_1e21_V_per_m2": 3.86, "asymmetry": 0.11, "isotope": "2H", "quadrupole_coupling_size_MHz": 0.267, "highest_NQR_line_MHz": 0.208}, "H6": {"Vzz_1e21_V_per_m2": 3.76, "asymmetry": 0.12, "isotope": "2H", "quadrupole_coupling_size_MHz": 0.26, "highest_NQR_line_MHz": 0.202}, "H7": {"Vzz_1e21_V_per_m2": 2.82, "asymmetry": 0.07, "isotope": "2H", "quadrupole_coupling_size_MHz": 0.195, "highest_NQR_line_MHz": 0.15}, "H8": {"Vzz_1e21_V_per_m2": 2.75, "asymmetry": 0.06, "isotope": "2H", "quadrupole_coupling_size_MHz": 0.19, "highest_NQR_line_MHz": 0.145}, "H9": {"Vzz_1e21_V_per_m2": 2.83, "asymmetry": 0.05, "isotope": "2H", "quadrupole_coupling_size_MHz": 0.195, "highest_NQR_line_MHz": 0.149}, "H10": {"Vzz_1e21_V_per_m2": 2.86, "asymmetry": 0.07, "isotope": "2H", "quadrupole_coupling_size_MHz": 0.198, "highest_NQR_line_MHz": 0.152}, "Cl": {"Vzz_1e21_V_per_m2": 0.66, "asymmetry": 0.73, "Vzz_axis": "at 83° to its shortest bond (to O)", "isotope": "35Cl", "quadrupole_coupling_size_MHz": 1.31, "highest_NQR_line_MHz": 0.709}}}, "structure": {"cell": {"a": 9.059, "b": 9.568, "c": 10.36, "alpha": 69.84, "beta": 78.67, "gamma": 84.4}, "sites": [["Ag", "2i", 0.1238, 0.3605, 0.0768], ["C", "2i", 0.0427, 0.7663, 0.2691], ["C", "2i", 0.046, 0.6854, 0.5165], ["C", "2i", 0.0631, 0.205, 0.468], ["C", "2i", 0.0653, 0.1228, 0.7147], ["C", "2i", 0.0987, 0.6715, 0.3846], ["C", "2i", 0.1056, 0.5857, 0.6364], ["C", "2i", 0.1182, 0.1086, 0.5833], ["C", "2i", 0.1212, 0.0212, 0.8326], ["C", "2i", 0.2553, 0.4183, 0.7423], ["C", "2i", 0.2858, 0.0263, 0.189], ["C", "2i", 0.3775, 0.3089, 0.7569], ["C", "2i", 0.3954, 0.908, 0.2116], ["C", "2i", 0.4315, 0.2507, 0.6494], ["C", "2i", 0.4439, 0.8441, 0.1066], ["C", "2i", 0.4419, 0.2635, 0.8774], ["C", "2i", 0.4555, 0.8587, 0.3349], ["O", "2i", 0.2247, 0.495, 0.614], ["O", "2i", 0.2651, 0.5532, 0.0968], ["O", "2i", 0.3334, 0.7548, 0.6728], ["O", "2i", 0.4187, 0.1587, 0.3782], ["O", "2i", 0.4601, 0.4174, 0.2902], ["O", "2i", 0.4652, 0.7288, 0.8567], ["N", "2i", 0.0643, 0.5654, 0.7693], ["N", "2i", 0.1607, 0.4568, 0.8378], ["N", "2i", 0.1673, 0.9373, 0.9274], ["N", "2i", 0.1986, 0.1244, 0.1659], ["H", "2i", 0.0848, 0.757, 0.1669], ["H", "2i", 0.1042, 0.1944, 0.3663], ["H", "2i", 0.1842, 0.5875, 0.3719], ["H", "2i", 0.2021, 0.0226, 0.5732], ["H", "2i", 0.3202, 0.617, 0.0092], ["H", "2i", 0.3405, 0.5102, 0.1561], ["H", "2i", 0.3838, 0.2888, 0.5548], ["H", "2i", 0.3907, 0.8781, 0.0153], ["H", "2i", 0.4053, 0.3148, 0.957], ["H", "2i", 0.4164, 0.9071, 0.4159], ["Cl", "2i", 0.4792, 0.7283, 0.7146]], "relaxed_in": "r²SCAN+rVV10", "starting_structure": "a measured one from the Crystallography Open Database"}, "ground_state": {"method": "r²SCAN+rVV10", "program": "dft", "energy_above_hull_meV_per_atom": 505, "magnetic_order": "none"}, "notes_on_the_results": {"notes": ["By Löwdin's projections, Cl's p orbital along the axis of Vzz holds 1.01 electrons, and the two across it 1.00 each on average. These counts move charge from anions to cations, so they compare only between sites with like neighbours, and to about 0.03 electron. In our tests an imbalance of under 0.2 electron followed the gradient poorly.", "Where the asymmetry is near 1, Vzz's sign and axis say little.", "The remaining notes are on the crystal's structure and ground state.", "Its volume ends 7% smaller than in the measured structure from which it began. The calculation leaves out thermal and zero-point expansion."]}, "run_times": {"this_property": ["r²SCAN+rVV10 single point with electric field gradients (76 atoms, 48 k-points): 45 s on 16 vCPUs (AMD EPYC).", "r²SCAN+rVV10 single point (76 atoms, 48 k-points): 69 s on 16 vCPUs (AMD EPYC).", "Together these used 30 vCPU-minutes."]}}